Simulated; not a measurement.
{"formula": "RbKAgSb", "space_group": "P2_1/m", "property": "band gap", "method": {"name": "HSE06, without phonons or spin–orbit coupling, but for the values that name the coupling", "program": "dft", "known_error": "In our tests on 80 compounds of Cu or Ag, HSE06 missed the measured gap by 0.35 eV on average, and was usually too narrow."}, "notes": ["The change that spin–orbit coupling makes to the gap is from HSE06 made self-consistent with it.", "Coordinates of k are in the reciprocal axes of the conventional cell."], "values": {"band_gap_eV": 1.69, "gap_type": "indirect", "valence_top_at": "zone-boundary point k = (0.5, 0, −0.5)", "conduction_bottom_at": "Γ", "least_direct_gap_eV": 1.82, "least_direct_gap_at": "Γ", "band_gap_with_spin_orbit_eV": 1.66, "least_direct_gap_with_spin_orbit_eV": 1.79}, "structure": {"cell": {"a": 6.491, "b": 6.281, "c": 7.081, "beta": 104.07}, "sites": [["Rb", "2e", 0.4553, 0.25, 0.8245], ["K", "2e", 0.8101, 0.25, 0.4958], ["Ag", "2a", 0, 0, 0], ["Sb", "2e", 0.2465, 0.25, 0.2727]], "relaxed_in": "r²SCAN+rVV10", "starting_structure": "a calculated one from the Open Quantum Materials Database"}, "ground_state": {"method": "r²SCAN+rVV10", "program": "dft", "energy_above_hull_meV_per_atom": 0, "band_gap_eV": 1.38, "band_gap_with_spin_orbit_eV": 1.36, "magnetic_order": "none"}, "run_times": {"this_property": ["HSE06 single point with band energies, 2 runs (8 atoms, bands at 1 k-point): 7 s (18 k-points) and 22 s (64 k-points) on 16 vCPUs.", "HSE06+SOC single point with band energies (8 atoms, 18 k-points, bands at 1 k-point): 44 s on 16 vCPUs (Intel Xeon).", "Together these used 19 vCPU-minutes."]}}